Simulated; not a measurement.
{"formula": "PrCrO4", "space_group": "I4_1/amd", "property": "electronic permittivity and Born charges", "method": {"name": "HSE06 perturbation theory, with the ions held, on the structure from r²SCAN+U (U = 1 eV on Cr), in its magnetic order", "program": "our DFT code", "known_error": "In our tests of HSE06 on 15 magnetic insulators, beside four in which it gave no value or didn't finish, the electronic permittivity was typically 6% from the measured one, and no crystal's mean error was much over 10%, except in two compounds of Eu, whose values were 20 and 51% too high, but no tested crystal had 4f in the core."}, "notes": ["The indices and the reflectance, at normal incidence, hold well below the gap and above the vibrations, and the polarisability is by Clausius and Mossotti's relation. A single permittivity is a mean over directions, and the single index and the reflectance follow from the mean electronic permittivity. The principal indices are listed lowest first, and the birefringence is their spread.", "Tensors have x along a and y in the plane of a and b, and a Born tensor is that of the atom at its site's listed position, with a row for each direction of the field.", "The remaining notes are on the crystal's structure and ground state.", "Pr is calculated as trivalent, with its 4f electrons held in the core, so their moment and levels are left out. Its PAW file is pslibrary's, regenerated with an added f projector that was set by agreement with VASP.", "Pr's filled 4f level can really lie above the anions' bands, and narrow the gap greatly.", "r²SCAN+U can choose the wrong magnetic order, or give one to a crystal that really has none."], "caution": "Some of these results are doubtful; see the notes after them.", "values": {"electronic_permittivity": 3.91, "refractive_index": 1.98, "principal_refractive_indices": [1.913, 1.913, 2.098], "birefringence": 0.186, "reflectance_below_the_gap": 0.108, "electronic_polarisability_Å3_per_formula_unit": 10.3, "electronic_permittivity_tensor": [[3.66, 0, 0], [0, 3.66, 0], [0, 0, 4.4]], "born_charges_e": [{"site": "Pr", "mean": 4.56, "tensor": [[4.22, 0, 0], [0, 4.22, 0], [0, 0, 5.23]]}, {"site": "Cr", "mean": 3.94, "tensor": [[3.81, 0, 0], [0, 3.81, 0], [0, 0, 4.19]]}, {"site": "O", "mean": -2.12, "tensor": [[-0.9, 0, 0], [0, -3.12, -1.24], [0, -1.13, -2.35]]}]}, "structure": {"origin_choice": 2, "cell": {"a": 7.38, "c": 6.451}, "sites": [["Pr", "4a", 0, 0.75, 0.125], ["Cr", "4b", 0, 0.25, 0.375], ["O", "16h", 0, 0.074, 0.2056]], "relaxed_in": "r²SCAN+U (U = 1 eV on Cr)", "starting_structure": "a measured one from the Crystallography Open Database"}, "ground_state": {"method": "r²SCAN+U", "program": "our DFT code", "energy_above_hull_meV_per_atom": 1, "magnetic_order_without_4f_moments": "antiferromagnetic"}, "notes_on_the_results": {"notes": ["Where the gap without exact exchange is narrow or closed, as it is here, HSE06's electronic permittivity can be far off.", "The structure's stability wasn't tested in HSE06. In r²SCAN+U a vibration at Γ is imaginary, at 90i cm⁻¹.", "The remaining notes are on the crystal's structure and ground state.", "In our tests on oxides of tetravalent or pentavalent Cr, so narrow a gap in r²SCAN with a U was typically a quarter of HSE06's. So it may be several times too narrow, though the only one that we could set against measurement was too wide."]}, "run_times": {"this_property": ["Our DFT code, HSE06 single point (12 atoms, 45 k-points, spin-polarised): 11 min on 16 vCPUs (AMD EPYC).", "Our DFT code, HSE06 DFPT permittivity and Born charges with their ground state (12 atoms, 45 k-points, spin-polarised): 14 min on 32 vCPUs (AMD EPYC).", "Together these used 11 vCPU-hours."]}}